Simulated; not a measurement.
{"formula": "KAc2US6", "space_group": "R3", "property": "Bader charges", "method": {"name": "r²SCAN+rVV10, with Bader's analysis of the density", "program": "our DFT code", "known_error": "In our tests on over 100 crystals, our DFT code's and VASP's mean charges of an element differed by 0.01 e in the median, and by about 0.3 e at most, in perchlorates, where our DFT code's match a calculation with all the electrons."}, "notes": ["A Bader charge is not an oxidation state: in a salt it's usually smaller, and in an alloy it also counts how the atoms share the space.", "Our own script averages the atoms' charges, and gives any maximum of the density on a bond between two like atoms of a non-metal or metalloid to those atoms.", "The values leave out spin–orbit coupling.", "The remaining notes are on the crystal's structure and ground state.", "A partly filled 5f shell has several states in r²SCAN, and a calculation can end in one that is up to 0.1 eV per atom above the lowest, with another gap and another ranking of the magnetic orders.", "The ground state's moments on uranium are the spins alone, without the orbital moments that spin–orbit coupling brings. The real moments on uranium, and their order, may be quite different, or they may vanish.", "r²SCAN puts the filled 5f levels of uranium too high and the empty ones too low, so the real gap may be much wider than r²SCAN's.", "With spin–orbit coupling a gap in r²SCAN+rVV10 is usually too narrow, so it needn't be nearer the real one than the gap without.", "r²SCAN+rVV10 can choose the wrong magnetic order, or give one to a crystal that really has none."], "caution": "The crystal's structure or ground state is in some doubt; see the notes after the results.", "values": {"mean_charges_e": {"K": 0.81, "Ac": 2.12, "U": 2.21, "S": -1.21}, "mean_basin_volumes_Å3": {"K": 20.2, "Ac": 26.6, "U": 18.6, "S": 34.7}}, "structure": {"cell": {"a": 7.425, "c": 18.901}, "sites": [["K", "3a", 0, 0, 0], ["Ac", "3a", 0, 0, 0.214], ["Ac", "3a", 0, 0, 0.7282], ["U", "3a", 0, 0, 0.5191], ["S", "9b", 0.0498, 0.3428, 0.1143], ["S", "9b", 0.0681, 0.6766, 0.2745]], "relaxed_in": "r²SCAN+rVV10", "starting_structure": "a calculated one from the Alexandria database"}, "ground_state": {"method": "r²SCAN+rVV10", "program": "our DFT code", "energy_above_hull_meV_per_atom": 111, "magnetic_order": "ferromagnetic", "kind_of_order_is_decided_in_this_method": false}, "notes_on_the_results": {"notes": ["The remaining notes are on the crystal's structure and ground state.", "The magnetic order is undecided, since the lowest states are too close to rank with confidence. The spins lie 7.4 Å or more apart and hardly couple, so they would be paramagnetic at all but the lowest temperatures."]}, "run_times": {"this_property": ["Our DFT code, r²SCAN+rVV10 single point with Bader charges (10 atoms, 128 k-points, spin-polarised): 46 s on 16 vCPUs (Intel Xeon)."]}}